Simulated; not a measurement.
{"formula": "La", "space_group": "P6_3/mmc", "property": "barrier to an atom's migration", "of": {"atom": "La", "mechanism": "vacancy", "path": "the easiest"}, "method": {"name": "a search for hops in the learned potential PET-MAD, which gave no path to be calculated in r²SCAN", "program": "UPET 0.3.1 and ASE 3.30", "known_error": "For vacancies in eight pure metals in our tests, plain r²SCAN missed measured barriers by 0.12 eV on average."}, "notes": ["Within one search, any second potential only recalculates the energies, with no atom moved, and its figures aren't given here."], "values": {"barrier_eV": null}, "structure": {"cell": {"a": 3.782, "c": 12.036}, "sites": [["La", "2a", 0, 0, 0], ["La", "2c", "1/3", "2/3", 0.25]], "relaxed_in": "r²SCAN", "starting_structure": "a measured one from the Crystallography Open Database"}, "ground_state": {"method": "r²SCAN", "program": "dft", "energy_above_hull_meV_per_atom": 0, "magnetic_order": "none"}, "notes_on_the_results": {"notes": ["No barrier is given, since the perfect crystal is unstable in the learned potential PET-MAD: relaxed from small random shifts, its atoms end up to 0.3 Å from their sites, and its energy falls by 23 meV per atom, which is too far for the search to follow hops between those sites. That rests on structures that the potential relaxed and DFT didn't."]}, "run_times": {"this_property": ["The learned potential PET-MAD, relaxations and nudged elastic bands for a vacancy's hops, unfinished (47 atoms): 17 s on 16 vCPUs (Intel Xeon)."]}}